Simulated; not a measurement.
{"formula": "Ba2AgTe", "space_group": "Cmcm", "property": "optical response and colour of a metal", "method": {"name": "r²SCAN+rVV10", "program": "dft", "known_error": "In our tests on 21 metals, its reflectance near 633 nm missed the measured one by 4 percentage points in the median, but by 19 to 28 in copper, TiN and AuAl₂, and in an earlier test by 38 in VN."}, "notes": ["The spectrum is that of independent particles, without local fields or spin–orbit coupling. The free electrons' damping isn't calculated, but taken as 0.1 eV. The transitions between bands are smeared by 0.1 eV, and their lifetimes, which would smooth peaks and dips, are left out.", "A reflectance is a flat surface's at normal incidence, and the colour is that of its mirror reflection in daylight. They and ε are means over polarisations. The film is free-standing and has that mean ε, and the sunlight is AM1.5G. The sphere is far smaller than the wavelength, and a value for a range is a mean over photon energy. The dip is the lowest clear local minimum from 390 to 750 nm, and its place is only rough.", "r²SCAN+rVV10 puts the filled d bands of Ag too high, so any transitions from them begin too low, in a true metal by some tenths of an eV.", "The lowest plasmon is taken as the first energy at which ε₁ rises through zero with an ε₂ under 2, or under 5 if that zero is sharp. The strongest peak of energy loss can lie far higher. Over 8 eV ε₁ often grazes zero, so the plasmon can be many eV wide, and another zero could have counted. Its energy hasn't been tested against measurement."], "structure": {"cell": {"a": 4.818, "b": 26.871, "c": 4.968}, "sites": [["Ba", "4c", 0, 0.0611, 0.25], ["Ba", "4c", 0, 0.3177, 0.25], ["Ag", "4c", 0, 0.47, 0.25], ["Te", "4c", 0, 0.1887, 0.25]], "relaxed_in": "r²SCAN+rVV10", "starting_structure": "a calculated one from the Alexandria database"}, "values": {"unscreened_plasma_energy_of_free_electrons_eV": 2.37, "least_unscreened_plasma_energy_over_polarisations_eV": 0.82, "polarisation_of_plasmon_and_onset": "along c", "lowest_plasmon_eV": 10.06, "interband_onset_eV": null, "reflectance_percent": {"450 nm": 23, "550 nm": 17, "633 nm": 29, "650 nm": 30}, "permittivity_at_633_nm": {"ε1": 2.4, "ε2": 5.8}, "dip_in_reflectance": {"wavelength_nm": 530, "reflectance_percent": 16}, "interband_ε2": {"0.5 eV": 11, "0.75 eV": 6.1, "1 eV": 5.5, "1.25 eV": 6.2, "1.5 eV": 5.2, "2 eV": 5.4, "3 eV": 5.9, "5 eV": 4.5}, "colour_CIELAB": {"L*": 52, "a*": 16, "b*": -4, "C*": 16}, "sunlight_absorbed_by_an_opaque_piece_percent": 68, "daylight_through_a_10_nm_film_percent": 67, "width_of_hyperbolic_range_eV": 0.25, "absorption_of_a_small_sphere_in_water_um2_per_um3": {"400 to 700 nm": 16, "700 to 1350 nm": 14}, "mean_interband_ε2_from_800_to_2500_nm": 6.4}, "ground_state": {"method": "r²SCAN+rVV10", "program": "dft", "energy_above_hull_meV_per_atom": 66, "magnetic_order": "none"}, "notes_on_the_results": {"notes": ["The free electrons' plasma energy is 2.37 eV (2.6 along a, 0.8 along b and 3.1 along c). The plasmon is given for light polarised along c, where the crystal conducts best. That polarisation's ε₁ first rises through zero at 1.34 eV, but with an ε₂ of 6.3 that is too damped to count as a plasmon. The lowest zero that is sharp, or has little loss, is the plasmon at 10.06 eV.", "Up to 8 eV, the mean ε₂ of the transitions between bands has local peaks of 6.3 at 3.2 eV and 6.1 at 6.0 eV. For light polarised along c, the ε₂ of the transitions between bands is already over 1 at 0.3 eV, the lowest energy that is looked at, so no onset is given. A clear window, in which it stays under 1 just above the plasmon, is looked for only where the plasmon lies under 5 eV.", "At 633 nm, by axis, ε is 1.9 + 2.2i along a, 6.7 + 11i along b and −1.4 + 4.2i along c. Depending on the polarisation, it reflects 11% along a, 38% along b and 37% along c, a contrast of 26 points by the unrounded values.", "Between 0.5 and 5 eV, a small sphere of it in water absorbs with its most prominent peak at 2.00 eV, where its cross-section for each volume is 22 μm² per μm³ and ε is −1.1 + 3.7i for the polarisation that absorbs most. By 5 eV that cross-section has risen further, to 39. The sphere's plasmon needs ε₁ near −3.5 and a small ε₂.", "From 0.71 eV to 0.96 eV the crystal is hyperbolic: ε₁ is negative for one polarisation and positive for another, and in both larger in size than ε₂. The loss matters least at 0.87 eV, where ε is −3.6 + 7.3i along a, 7.7 + 4.8i along b and −8.9 + 5.3i along c. Its lower end is set by the positive ε₁, and just beyond it ε is 5.7 + 5.8i along b. Its upper end is set by the negative ε₁, and just beyond it ε is −4.7 + 4.8i along c."]}, "run_times": {"this_property": ["r²SCAN+rVV10 single point with independent-particle optics (8 atoms, 243 k-points, 160 bands, k·p interpolation between the k-points): 2.2 min on 4 vCPUs (AMD EPYC)."]}}